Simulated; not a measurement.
{"series": "Fluorite oxides with 2 La on cation sites and 2 Ta on cation sites, in a cell of 32 formula units, as a (001) film at 0% strain", "what_changes": "the host", "about": "These values are gathered from the members' own records, and the series may have further members that aren't given here. A pair of members is compared in the methods that have both. The methods disagree on it if two put it in opposite orders, each by more than any stated margin, and it's otherwise too close to tell if one is within that margin. Signs are counted likewise. A percentage is null where the mean size is within the margin. Agreement between methods doesn't show that they're right.", "quantities": [{"quantity": "the monoclinic (P2₁/c) phase's energy over that of the polar phase in the film's named orientation, in meV per formula unit", "methods_and_checks": ["DFT, from structures that the learned potential PET-MAD proposed. Each semilocal functional has its own relaxations, and any other method is a single point on those of r²SCAN+rVV10. A film is a bulk cell, strained from its own composition's stress-free polar phase. This phase takes its lowest orientation on that plane in r²SCAN+rVV10, while the polar one that it's set against isn't turned. The other methods mostly keep that orientation, which needn't be their lowest. The nearest checks against measurements follow, for r²SCAN+rVV10. The tetragonal phase's energy over the monoclinic's at 0 K, against the heats of that change in hot HfO2 and ZrO2: 28% too high on 2 values (mark 30%); the change is 98% off. This missed our marks. Whether the dopants with which one lab found a high remanent polarisation (Y, La, Sr, Ba, Nd, Sm and Er) favour polar over monoclinic HfO2, at 6.25%, more than those with a low one (Al, Ga, In, Mg, Co and Ni): 42 of 42 pairs go the right way. This met our marks. The order within either group wasn't tested. Which way HfO2's phases move with more Y, Sr, Ba, Mg or Ce, against experiment: 5 of 6 go the right way. This met our marks. The wrong one is Mg's."], "members": [{"member": "Hf0.5Zr0.5O2", "r²SCAN+rVV10": -15.1, "r²SCAN": -28.6, "PBEsol": -31.4, "LDA": -19.3, "HSE06": -36.5}, {"member": "HfO2", "r²SCAN+rVV10": -18.6, "r²SCAN": -32.8, "PBEsol": -34.6, "LDA": -23.4, "HSE06": -38.4}, {"member": "ZrO2", "r²SCAN+rVV10": -12.5, "r²SCAN": -25.3, "PBEsol": -29.3, "LDA": -16.5, "HSE06": -34.6}], "agreement": {"margin": 2.0, "all methods": {"on_each_member's_sign": {"agree": 3, "disagree": 0}, "on_each_pair's_order": {"agree": 1, "disagree": 0, "too_close_to_tell": 2}}, "r²SCAN against r²SCAN+rVV10": {"on_each_member's_sign": {"agree": 3, "disagree": 0}, "on_each_pair's_order": {"agree": 3, "disagree": 0}, "mean_difference": -13.5, "mean_absolute_difference_as_percent_of_the_mean_size": 87.7, "mean_absolute_difference_in_changes_between_members_as_percent_of_their_mean_size": 23.0}, "PBEsol against r²SCAN+rVV10": {"on_each_member's_sign": {"agree": 3, "disagree": 0}, "on_each_pair's_order": {"agree": 3, "disagree": 0}, "mean_difference": -16.4, "mean_absolute_difference_as_percent_of_the_mean_size": 106.3, "mean_absolute_difference_in_changes_between_members_as_percent_of_their_mean_size": 13.1}, "LDA against r²SCAN+rVV10": {"on_each_member's_sign": {"agree": 3, "disagree": 0}, "on_each_pair's_order": {"agree": 3, "disagree": 0}, "mean_difference": -4.33, "mean_absolute_difference_as_percent_of_the_mean_size": 28.1, "mean_absolute_difference_in_changes_between_members_as_percent_of_their_mean_size": 13.1}, "HSE06 against r²SCAN+rVV10": {"on_each_member's_sign": {"agree": 3, "disagree": 0}, "on_each_pair's_order": {"agree": 1, "disagree": 0, "too_close_to_tell": 2}, "mean_difference": -21.1, "mean_absolute_difference_as_percent_of_the_mean_size": 137.0, "mean_absolute_difference_in_changes_between_members_as_percent_of_their_mean_size": 37.7}}}, {"quantity": "the tetragonal (P4₂/nmc) phase's energy over that of the polar phase in the film's named orientation, in meV per formula unit", "methods_and_checks": ["DFT, from structures that the learned potential PET-MAD proposed. Each semilocal functional has its own relaxations, and any other method is a single point on those of r²SCAN+rVV10. A film is a bulk cell, strained from its own composition's stress-free polar phase. This phase takes its lowest orientation on that plane in r²SCAN+rVV10, while the polar one that it's set against isn't turned. The other methods mostly keep that orientation, which needn't be their lowest. The nearest checks against measurements follow, for r²SCAN+rVV10. The tetragonal phase's energy over the monoclinic's at 0 K, against the heats of that change in hot HfO2 and ZrO2: 28% too high on 2 values (mark 30%); the change is 98% off. This missed our marks. Whether the dopants with which one lab found a high remanent polarisation (Y, La, Sr, Ba, Nd, Sm and Er) favour polar over monoclinic HfO2, at 6.25%, more than those with a low one (Al, Ga, In, Mg, Co and Ni): 42 of 42 pairs go the right way. This met our marks. The order within either group wasn't tested. Which way HfO2's phases move with more Y, Sr, Ba, Mg or Ce, against experiment: 5 of 6 go the right way. This met our marks. The wrong one is Mg's."], "members": [{"member": "Hf0.5Zr0.5O2", "note": "Its own record lists a doubt. The cell that is listed as tetragonal is so only on average. It has distorted with the cell's own period, and only 68% of the Hf and Zr that could have eight bonds keep them. An undistorted tetragonal phase would lie higher. In r²SCAN, the tetragonal phase relaxed to a structure nearer to the polar phase.", "r²SCAN+rVV10": 29.4, "PBEsol": 28.7, "LDA": 25.1, "HSE06": 26.7}, {"member": "HfO2", "note": "Its own record lists a doubt. The cell that is listed as tetragonal is so only on average. It has distorted with the cell's own period, and only 43% of the Hf and Zr that could have eight bonds keep them. An undistorted tetragonal phase would lie higher.", "r²SCAN": 38.8, "PBEsol": 37.8, "LDA": 39.5, "HSE06": 36.5}, {"member": "ZrO2", "r²SCAN+rVV10": 11.4, "r²SCAN": 11.5, "PBEsol": 13.2, "LDA": 4.9, "HSE06": 13.8}]}, {"quantity": "the best-oriented polar phase's energy over that of the polar phase in the film's named orientation, in meV per formula unit", "methods_and_checks": ["DFT, from structures that the learned potential PET-MAD proposed. Each semilocal functional has its own relaxations, and any other method is a single point on those of r²SCAN+rVV10. A film is a bulk cell, strained from its own composition's stress-free polar phase. This phase takes its lowest orientation on that plane in r²SCAN+rVV10, while the polar one that it's set against isn't turned. The other methods mostly keep that orientation, which needn't be their lowest. The nearest checks against measurements follow, for r²SCAN+rVV10. The tetragonal phase's energy over the monoclinic's at 0 K, against the heats of that change in hot HfO2 and ZrO2: 28% too high on 2 values (mark 30%); the change is 98% off. This missed our marks. Whether the dopants with which one lab found a high remanent polarisation (Y, La, Sr, Ba, Nd, Sm and Er) favour polar over monoclinic HfO2, at 6.25%, more than those with a low one (Al, Ga, In, Mg, Co and Ni): 42 of 42 pairs go the right way. This met our marks. The order within either group wasn't tested. Which way HfO2's phases move with more Y, Sr, Ba, Mg or Ce, against experiment: 5 of 6 go the right way. This met our marks. The wrong one is Mg's."], "members": [{"member": "Hf0.5Zr0.5O2", "r²SCAN+rVV10": 0.0, "r²SCAN": 0.0, "PBEsol": 0.0, "LDA": 0.0, "HSE06": 0.0}, {"member": "HfO2", "r²SCAN+rVV10": 0.0, "r²SCAN": 0.0, "PBEsol": 0.0, "LDA": 0.0, "HSE06": 0.0}, {"member": "ZrO2", "r²SCAN+rVV10": 0.0, "r²SCAN": 0.0, "PBEsol": 0.0, "LDA": 0.0, "HSE06": 0.0}], "agreement": {"margin": 2.0, "all methods": {"on_each_member's_sign": {"agree": 0, "disagree": 0, "too_close_to_tell": 3}, "on_each_pair's_order": {"agree": 0, "disagree": 0, "too_close_to_tell": 3}}, "r²SCAN against r²SCAN+rVV10": {"on_each_member's_sign": {"agree": 0, "disagree": 0, "too_close_to_tell": 3}, "on_each_pair's_order": {"agree": 0, "disagree": 0, "too_close_to_tell": 3}, "mean_difference": 0.0, "mean_absolute_difference_as_percent_of_the_mean_size": null, "mean_absolute_difference_in_changes_between_members_as_percent_of_their_mean_size": null}, "PBEsol against r²SCAN+rVV10": {"on_each_member's_sign": {"agree": 0, "disagree": 0, "too_close_to_tell": 3}, "on_each_pair's_order": {"agree": 0, "disagree": 0, "too_close_to_tell": 3}, "mean_difference": 0.0, "mean_absolute_difference_as_percent_of_the_mean_size": null, "mean_absolute_difference_in_changes_between_members_as_percent_of_their_mean_size": null}, "LDA against r²SCAN+rVV10": {"on_each_member's_sign": {"agree": 0, "disagree": 0, "too_close_to_tell": 3}, "on_each_pair's_order": {"agree": 0, "disagree": 0, "too_close_to_tell": 3}, "mean_difference": 0.0, "mean_absolute_difference_as_percent_of_the_mean_size": null, "mean_absolute_difference_in_changes_between_members_as_percent_of_their_mean_size": null}, "HSE06 against r²SCAN+rVV10": {"on_each_member's_sign": {"agree": 0, "disagree": 0, "too_close_to_tell": 3}, "on_each_pair's_order": {"agree": 0, "disagree": 0, "too_close_to_tell": 3}, "mean_difference": 0.0, "mean_absolute_difference_as_percent_of_the_mean_size": null, "mean_absolute_difference_in_changes_between_members_as_percent_of_their_mean_size": null}}}, {"quantity": "the polar phase's gap, in eV", "methods_and_checks": ["DFT, from structures that the learned potential PET-MAD proposed. Each semilocal functional has its own relaxations, and any other method is a single point on those of r²SCAN+rVV10. A film is a bulk cell, strained from its own composition's stress-free polar phase. The gap counts a defect's level. The nearest checks against measurements follow. The HSE06 gap, against a film of Hf0.5Zr0.5O2: 6% too high on 1 value (mark 10%). This met our marks."], "members": [{"member": "Hf0.5Zr0.5O2", "r²SCAN+rVV10": 4.12, "r²SCAN": 4.14, "PBEsol": 3.62, "LDA": 3.61, "HSE06": 5.26}, {"member": "HfO2", "r²SCAN+rVV10": 4.16, "r²SCAN": 4.18, "PBEsol": 3.67, "LDA": 3.66, "HSE06": 5.31}, {"member": "ZrO2", "r²SCAN+rVV10": 4.1, "r²SCAN": 4.12, "PBEsol": 3.6, "LDA": 3.59, "HSE06": 5.22}], "agreement": {"margin": 0.03, "all methods": {"on_each_member's_sign": {"agree": 3, "disagree": 0}, "on_each_pair's_order": {"agree": 2, "disagree": 0, "too_close_to_tell": 1}}, "r²SCAN against r²SCAN+rVV10": {"on_each_member's_sign": {"agree": 3, "disagree": 0}, "on_each_pair's_order": {"agree": 2, "disagree": 0, "too_close_to_tell": 1}, "mean_difference": 0.02, "mean_absolute_difference_as_percent_of_the_mean_size": 0.5, "mean_absolute_difference_in_changes_between_members_as_percent_of_their_mean_size": 0.0}, "PBEsol against r²SCAN+rVV10": {"on_each_member's_sign": {"agree": 3, "disagree": 0}, "on_each_pair's_order": {"agree": 2, "disagree": 0, "too_close_to_tell": 1}, "mean_difference": -0.497, "mean_absolute_difference_as_percent_of_the_mean_size": 12.0, "mean_absolute_difference_in_changes_between_members_as_percent_of_their_mean_size": 16.7}, "LDA against r²SCAN+rVV10": {"on_each_member's_sign": {"agree": 3, "disagree": 0}, "on_each_pair's_order": {"agree": 2, "disagree": 0, "too_close_to_tell": 1}, "mean_difference": -0.507, "mean_absolute_difference_as_percent_of_the_mean_size": 12.3, "mean_absolute_difference_in_changes_between_members_as_percent_of_their_mean_size": 16.7}, "HSE06 against r²SCAN+rVV10": {"on_each_member's_sign": {"agree": 3, "disagree": 0}, "on_each_pair's_order": {"agree": 2, "disagree": 0, "too_close_to_tell": 1}, "mean_difference": 1.14, "mean_absolute_difference_as_percent_of_the_mean_size": 27.5, "mean_absolute_difference_in_changes_between_members_as_percent_of_their_mean_size": 50.0}}}, {"quantity": "the barrier to uniform reversal by the tetragonal structure, in meV per formula unit", "methods_and_checks": ["DFT, from structures that the learned potential PET-MAD proposed. Each semilocal functional has its own relaxations, and any other method is a single point on those of r²SCAN+rVV10. A film is a bulk cell, strained from its own composition's stress-free polar phase. A barrier is its top over the starting state, so it leaves out the larger climb from any lower structure on the way. Barriers have no measured values. The nearest checks against measurements follow, for r²SCAN+rVV10. The steepest slope of a uniform reversal's energy against its polarisation, on the route where it's least, against the coercive fields along c of (111) HfO2 films with Ce, Y or Zr: 7.7 times as large on 5 values (mark 50%). This missed our marks. Films switch by nuclei and moving walls."], "members": [{"member": "Hf0.5Zr0.5O2", "note": "Its own record lists a doubt. The free path reaches the same state as the route by the tetragonal structure over a lower top whose rows are also in step, so that band's barrier may be only an upper bound. The rest of the free path needn't be uniform, though.", "r²SCAN": 41.7, "PBEsol": 41.1, "LDA": 39.2, "HSE06": 41.5}, {"member": "HfO2", "r²SCAN+rVV10": 56.7, "r²SCAN": 55.2, "PBEsol": 52.1, "LDA": 52.6, "HSE06": 51.8}, {"member": "ZrO2", "r²SCAN+rVV10": 28.9, "r²SCAN": 27.3, "PBEsol": 28.0, "LDA": 25.5, "HSE06": 27.7}]}, {"quantity": "the barrier to uniform reversal across the cation planes, in meV per formula unit", "methods_and_checks": ["DFT, from structures that the learned potential PET-MAD proposed. Each semilocal functional has its own relaxations, and any other method is a single point on those of r²SCAN+rVV10. A film is a bulk cell, strained from its own composition's stress-free polar phase. A barrier is its top over the starting state, so it leaves out the larger climb from any lower structure on the way. Barriers have no measured values. The nearest checks against measurements follow, for r²SCAN+rVV10. The steepest slope of a uniform reversal's energy against its polarisation, on the route where it's least, against the coercive fields along c of (111) HfO2 films with Ce, Y or Zr: 7.7 times as large on 5 values (mark 50%). This missed our marks. Films switch by nuclei and moving walls."], "members": [{"member": "Hf0.5Zr0.5O2", "r²SCAN+rVV10": 139.7, "r²SCAN": 152.6, "PBEsol": 142.3, "LDA": 139.0, "HSE06": 170.6}, {"member": "HfO2", "r²SCAN+rVV10": 154.3, "r²SCAN": 167.5, "PBEsol": 155.6, "LDA": 152.4, "HSE06": 182.7}, {"member": "ZrO2", "r²SCAN+rVV10": 123.6, "r²SCAN": 136.6, "PBEsol": 128.0, "LDA": 124.9, "HSE06": 157.4}], "agreement": {"margin": 2.0, "all methods": {"on_each_member's_sign": {"agree": 3, "disagree": 0}, "on_each_pair's_order": {"agree": 3, "disagree": 0}}, "r²SCAN against r²SCAN+rVV10": {"on_each_member's_sign": {"agree": 3, "disagree": 0}, "on_each_pair's_order": {"agree": 3, "disagree": 0}, "mean_difference": 13.0, "mean_absolute_difference_as_percent_of_the_mean_size": 9.4, "mean_absolute_difference_in_changes_between_members_as_percent_of_their_mean_size": 1.0}, "PBEsol against r²SCAN+rVV10": {"on_each_member's_sign": {"agree": 3, "disagree": 0}, "on_each_pair's_order": {"agree": 3, "disagree": 0}, "mean_difference": 2.77, "mean_absolute_difference_as_percent_of_the_mean_size": 2.0, "mean_absolute_difference_in_changes_between_members_as_percent_of_their_mean_size": 10.1}, "LDA against r²SCAN+rVV10": {"on_each_member's_sign": {"agree": 3, "disagree": 0}, "on_each_pair's_order": {"agree": 3, "disagree": 0}, "mean_difference": -0.433, "mean_absolute_difference_as_percent_of_the_mean_size": 0.9, "mean_absolute_difference_in_changes_between_members_as_percent_of_their_mean_size": 10.4}, "HSE06 against r²SCAN+rVV10": {"on_each_member's_sign": {"agree": 3, "disagree": 0}, "on_each_pair's_order": {"agree": 3, "disagree": 0}, "mean_difference": 31.0, "mean_absolute_difference_as_percent_of_the_mean_size": 22.3, "mean_absolute_difference_in_changes_between_members_as_percent_of_their_mean_size": 17.6}}}, {"quantity": "the barrier on the lowest free path found, in meV per formula unit", "methods_and_checks": ["DFT, from structures that the learned potential PET-MAD proposed. Each semilocal functional has its own relaxations, and any other method is a single point on those of r²SCAN+rVV10. A film is a bulk cell, strained from its own composition's stress-free polar phase. A barrier is its top over the starting state, so it leaves out the larger climb from any lower structure on the way. On a free path the rows of atoms needn't reverse in step, so its barrier depends on the cell's size. The main method is r²SCAN+rVV10. The other methods have only the saddle that is highest in the main one. Barriers have no measured values. The nearest checks against measurements follow, for r²SCAN+rVV10. The steepest slope of a uniform reversal's energy against its polarisation, on the route where it's least, against the coercive fields along c of (111) HfO2 films with Ce, Y or Zr: 7.7 times as large on 5 values (mark 50%). This missed our marks. Films switch by nuclei and moving walls."], "members": [{"member": "Hf0.5Zr0.5O2", "note": "Its rows are in step at its top.", "r²SCAN+rVV10": 31.4, "r²SCAN": 29.5, "PBEsol": 30.4, "LDA": 25.6, "HSE06": 32.2}, {"member": "HfO2", "r²SCAN+rVV10": 39.6, "r²SCAN": 41.4, "PBEsol": 38.1, "LDA": 39.0, "HSE06": 43.7}, {"member": "ZrO2", "r²SCAN+rVV10": 20.3, "r²SCAN": 17.7, "PBEsol": 19.2, "LDA": 18.0, "HSE06": 17.5}], "agreement": {"margin": 2.0, "all methods": {"on_each_member's_sign": {"agree": 3, "disagree": 0}, "on_each_pair's_order": {"agree": 3, "disagree": 0}}, "r²SCAN against r²SCAN+rVV10": {"on_each_member's_sign": {"agree": 3, "disagree": 0}, "on_each_pair's_order": {"agree": 3, "disagree": 0}, "mean_difference": -0.9, "mean_absolute_difference_as_percent_of_the_mean_size": 6.9, "mean_absolute_difference_in_changes_between_members_as_percent_of_their_mean_size": 22.8}, "PBEsol against r²SCAN+rVV10": {"on_each_member's_sign": {"agree": 3, "disagree": 0}, "on_each_pair's_order": {"agree": 3, "disagree": 0}, "mean_difference": -1.2, "mean_absolute_difference_as_percent_of_the_mean_size": 3.9, "mean_absolute_difference_in_changes_between_members_as_percent_of_their_mean_size": 2.6}, "LDA against r²SCAN+rVV10": {"on_each_member's_sign": {"agree": 3, "disagree": 0}, "on_each_pair's_order": {"agree": 3, "disagree": 0}, "mean_difference": -2.9, "mean_absolute_difference_as_percent_of_the_mean_size": 9.5, "mean_absolute_difference_in_changes_between_members_as_percent_of_their_mean_size": 26.9}, "HSE06 against r²SCAN+rVV10": {"on_each_member's_sign": {"agree": 3, "disagree": 0}, "on_each_pair's_order": {"agree": 3, "disagree": 0}, "mean_difference": 0.7, "mean_absolute_difference_as_percent_of_the_mean_size": 8.4, "mean_absolute_difference_in_changes_between_members_as_percent_of_their_mean_size": 35.8}}}, {"quantity": "the polarisation that reverses by the tetragonal structure, in μC/cm²", "methods_and_checks": ["DFT, from structures that the learned potential PET-MAD proposed. Each semilocal functional has its own relaxations, and any other method is a single point on those of r²SCAN+rVV10. A film is a bulk cell, strained from its own composition's stress-free polar phase. The nearest checks against measurements follow, for r²SCAN+rVV10. The polarisation by the tetragonal route, against spontaneous ones inferred from Y-doped HfO2 films: 12% off on 3 values (mark 20%). This met our marks. That polarisation, against √3 times the remanent one of (111) HfO2 films with Ce, Y or Zr: 2.1 times as large on 5 values (mark 20%); the changes are 46% off; 2 of 2 go the right way. This missed our marks. A remanent value counts only the part of a film that is polar and switches."], "members": [{"member": "Hf0.5Zr0.5O2", "r²SCAN+rVV10": 50.9, "r²SCAN": 48.6, "PBEsol": 51.3, "LDA": 53.4}, {"member": "HfO2", "r²SCAN+rVV10": 51.7, "r²SCAN": 49.4, "PBEsol": 51.8, "LDA": 54.2}, {"member": "ZrO2", "r²SCAN+rVV10": 50.9, "r²SCAN": 48.5, "PBEsol": 51.4, "LDA": 53.3}], "agreement": {"margin": 0.3, "all methods": {"on_each_member's_sign": {"agree": 3, "disagree": 0}, "on_each_pair's_order": {"agree": 2, "disagree": 0, "too_close_to_tell": 1}}, "r²SCAN against r²SCAN+rVV10": {"on_each_member's_sign": {"agree": 3, "disagree": 0}, "on_each_pair's_order": {"agree": 2, "disagree": 0, "too_close_to_tell": 1}, "mean_difference": -2.33, "mean_absolute_difference_as_percent_of_the_mean_size": 4.6, "mean_absolute_difference_in_changes_between_members_as_percent_of_their_mean_size": 12.5}, "PBEsol against r²SCAN+rVV10": {"on_each_member's_sign": {"agree": 3, "disagree": 0}, "on_each_pair's_order": {"agree": 2, "disagree": 0, "too_close_to_tell": 1}, "mean_difference": 0.333, "mean_absolute_difference_as_percent_of_the_mean_size": 0.7, "mean_absolute_difference_in_changes_between_members_as_percent_of_their_mean_size": 50.0}, "LDA against r²SCAN+rVV10": {"on_each_member's_sign": {"agree": 3, "disagree": 0}, "on_each_pair's_order": {"agree": 2, "disagree": 0, "too_close_to_tell": 1}, "mean_difference": 2.47, "mean_absolute_difference_as_percent_of_the_mean_size": 4.8, "mean_absolute_difference_in_changes_between_members_as_percent_of_their_mean_size": 12.5}}}, {"quantity": "the polarisation that reverses across the cation planes, in μC/cm²", "methods_and_checks": ["DFT, from structures that the learned potential PET-MAD proposed. Each semilocal functional has its own relaxations, and any other method is a single point on those of r²SCAN+rVV10. A film is a bulk cell, strained from its own composition's stress-free polar phase. The nearest checks against measurements follow, for r²SCAN+rVV10. The polarisation by the tetragonal route, against spontaneous ones inferred from Y-doped HfO2 films: 12% off on 3 values (mark 20%). This met our marks. That polarisation, against √3 times the remanent one of (111) HfO2 films with Ce, Y or Zr: 2.1 times as large on 5 values (mark 20%); the changes are 46% off; 2 of 2 go the right way. This missed our marks. A remanent value counts only the part of a film that is polar and switches."], "members": [{"member": "Hf0.5Zr0.5O2", "r²SCAN+rVV10": 68.4, "r²SCAN": 70.0, "PBEsol": 68.4, "LDA": 68.3}, {"member": "HfO2", "r²SCAN+rVV10": 68.7, "r²SCAN": 70.3, "PBEsol": 68.7, "LDA": 68.4}, {"member": "ZrO2", "r²SCAN+rVV10": 67.7, "r²SCAN": 69.5, "PBEsol": 67.8, "LDA": 67.7}], "agreement": {"margin": 0.3, "all methods": {"on_each_member's_sign": {"agree": 3, "disagree": 0}, "on_each_pair's_order": {"agree": 2, "disagree": 0, "too_close_to_tell": 1}}, "r²SCAN against r²SCAN+rVV10": {"on_each_member's_sign": {"agree": 3, "disagree": 0}, "on_each_pair's_order": {"agree": 2, "disagree": 0, "too_close_to_tell": 1}, "mean_difference": 1.67, "mean_absolute_difference_as_percent_of_the_mean_size": 2.4, "mean_absolute_difference_in_changes_between_members_as_percent_of_their_mean_size": 20.0}, "PBEsol against r²SCAN+rVV10": {"on_each_member's_sign": {"agree": 3, "disagree": 0}, "on_each_pair's_order": {"agree": 2, "disagree": 0, "too_close_to_tell": 1}, "mean_difference": 0.0333, "mean_absolute_difference_as_percent_of_the_mean_size": 0.0, "mean_absolute_difference_in_changes_between_members_as_percent_of_their_mean_size": 10.0}, "LDA against r²SCAN+rVV10": {"on_each_member's_sign": {"agree": 3, "disagree": 0}, "on_each_pair's_order": {"agree": 2, "disagree": 0, "too_close_to_tell": 1}, "mean_difference": -0.133, "mean_absolute_difference_as_percent_of_the_mean_size": 0.2, "mean_absolute_difference_in_changes_between_members_as_percent_of_their_mean_size": 30.0}}}]}